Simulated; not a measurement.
{"formula": "Sr2RhZn", "space_group": "R3m", "property": "relaxed structure and formation energy", "method": {"name": "r²SCAN+rVV10", "program": "dft", "known_error": "On layered crystals in our tests, it missed measured formation enthalpies by 0.08 eV per atom and volumes by 1.9% on average. Its competing phases and elements may have used one too. Put on one zero, their energies agreed within 0.13 meV per atom in nine of ten, but about one magnetic run in fifty ended in another state."}, "notes": ["A learned potential took the relaxation's first steps, and DFT finished it. No distortion of lower symmetry was looked for, except any that an order of spins or orbitals brings, so the crystal may be unstable against one.", "The hull is built from a list of measured and predicted phases of these elements, in the same method. Most of those were relaxed by a learned potential and then loosely by DFT, which in a few left the potential's cell as it was.", "In our tests the cohesive energies of 22 transition metals missed by 0.4 eV per atom on average, and a compound carries its elements' errors in proportion.", "The states at the Fermi level are averaged over about 0.1 eV.", "A label such as Sr1 counts that element's sites, in the structure's order."], "structure": {"cell": {"a": 4.315, "c": 23.708}, "sites": [["Sr", "3a", 0, 0, 0], ["Sr", "3a", 0, 0, 0.1697], ["Rh", "3a", 0, 0, 0.4179], ["Zn", "3a", 0, 0, 0.7516]], "relaxed_in": "r²SCAN+rVV10", "before_relaxation": {"source": "a calculated one from the Alexandria database", "space_group": "R3m", "cell": {"a": 4.39, "c": 23.449}, "sites": [["Sr", "3a", 0, 0, 0], ["Sr", "3a", 0, 0, 0.171], ["Rh", "3a", 0, 0, 0.4185], ["Zn", "3a", 0, 0, 0.7522]]}}, "values": {"formation_energy_eV_per_atom": -0.338, "energy_above_hull_meV_per_atom": 0, "cohesive_energy_eV_per_atom": 3.19, "band_gap_eV": 0.0, "states_at_fermi_level_per_eV_per_atom": 0.79, "unenhanced_sommerfeld_coefficient_mJ_per_K2_per_mol_of_atoms": 1.87, "density_g_per_cm3": 4.48, "volume_Å3_per_atom": 31.86, "magnetic_order": "none", "dimensions_of_bonding": 2, "is_polar": true, "nearest_neighbours_Å": {"Rh–Zn": 2.49, "Sr–Rh": 3.2, "Sr–Zn": 3.2}, "neighbours": {"Sr1": "3 Rh at 3.20 Å and 3 Zn at 3.20 Å", "Sr2": "3 Zn at 3.20 Å and 3 Rh at 3.21 Å", "Rh": "3 Zn at 2.49 Å and 6 Sr (3 at 3.20 and 3 at 3.21 Å)", "Zn": "3 Rh at 2.49 Å and 6 Sr at 3.20 Å"}, "lowest_mixture_of_other_formulas": [{"formula": "Sr2Rh2Zn3", "space_group": "C2/m", "share_of_atoms": 0.525, "formation_energy_eV_per_atom": -0.395, "structure_is_from": "Alexandria"}, {"formula": "Sr6Rh", "space_group": "Pnma", "share_of_atoms": 0.35, "formation_energy_eV_per_atom": -0.127, "structure_is_from": "Alexandria"}, {"formula": "Sr2Rh2Zn", "space_group": "Immm", "share_of_atoms": 0.125, "formation_energy_eV_per_atom": -0.345, "structure_is_from": "OQMD"}], "energy_above_that_mixture_meV_per_atom": -43}, "notes_on_the_results": {"notes": ["The strongest bonds, judged by their lengths, form layers, and the shortest contact between those is Sr–Sr at 4.61 Å.", "The formation energy is relative to fcc Sr (ferromagnetic in r²SCAN+rVV10, unlike the real metal; the moments lower that metal by about 8 meV per Sr atom), fcc Rh and hcp Zn.", "Learned potentials relaxed some other structures of this formula and put them higher, and DFT didn't calculate them. The nearest is in space group Fm-3m, and is estimated to lie about 215 meV per atom higher.", "The relaxed crystal is itself among the listed phases, one from Alexandria.", "No lower state came from starting with parallel or opposed spins."]}, "run_times": {"relaxation_and_ground_state": ["The learned potential PET-MAD, first guess at the structure, which DFT may not use (4 atoms): 15 s on 4 vCPUs (Intel Xeon).", "r²SCAN+rVV10 single point, 6 runs: from 7 s (4 atoms, 256 k-points, light settings) to 17 s (4 atoms, 256 k-points, spin-polarised, light settings) on 4 vCPUs (AMD EPYC), summing to 76 s.", "r²SCAN+rVV10 single point, 2 runs (8 atoms, 128 k-points, spin-polarised, light settings): 11 to 19 s each on 16 vCPUs (AMD EPYC).", "r²SCAN+rVV10 relaxation (4 atoms, 338 k-points, 6 steps): 20 s on 4 vCPUs (AMD EPYC).", "r²SCAN+rVV10 relaxation (4 atoms, 2,048 k-points, 5 steps): 27 s on 16 vCPUs (AMD EPYC).", "r²SCAN+rVV10 single point with band energies (4 atoms, 392 k-points, bands at 180 k-points): 24 s on 4 vCPUs (AMD EPYC).", "Together these used 24 vCPU-minutes."]}}